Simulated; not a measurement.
{"formula": "Sc2TiRh5B2", "space_group": "P4/mbm", "property": "surface energy and work function", "of": {"face": "(1 1 0)", "terminations": ["B, with 2 Rh (out of ScRh2) at 0.71 Å and 2 Ti at 1.67 Å beneath it as cut", "Sc (out of ScRh2), with 2 Rh at 0.90 Å, Sc2Rh2B2 at 2.29 Å, 2 Rh at 3.67 Å, B at 3.90 Å, ScRh2 at 4.60 Å and 2 Ti at 5.57 Å beneath it as cut"]}, "method": {"name": "r²SCAN on a slab", "program": "dft", "known_error": "In our r²SCAN tests, work functions were 0.2 eV too low on average and up to 0.7 (37 faces of 16 crystals), and five elements' mean surface energies within 21% of measurement; compounds' are untested."}, "notes": ["The surface stress is rough: in our test on one face of a metal, it went from 0.8 to 1.9 N/m with the mesh and the thickness.", "The cut isn't flat, but goes round some atoms.", "The slab's two sides differ, so its energy and stress are their means, and any pair of numbers is in the order of the terminations.", "The slab is bare and stoichiometric. A learned potential (PET-OMat) chose its cut and starting positions, from which r²SCAN relaxed it, with its middle held. A reconstruction may have been missed, and no other thickness was tried."], "structure": {"cell": {"a": 9.279, "c": 3.109}, "sites": [["Sc", "4g", 0.1743, 0.6743, 0], ["Ti", "2a", 0, 0, 0], ["Rh", "2c", 0, 0.5, 0.5], ["Rh", "8j", 0.0712, 0.2175, 0.5], ["B", "4g", 0.3773, 0.8773, 0]], "relaxed_in": "r²SCAN", "starting_structure": "a calculated one from the Materials Cloud three-dimensional crystals database, as copied in the data set Massive Atomic Diversity", "slab": {"atoms": 40, "thickness_A": 13.1, "surface_cell": {"a": 3.11, "b": 13.12, "gamma": 90.0}}}, "values": {"mean_surface_energy_J_per_m2": 2.55, "work_function_eV": [4.67, 4.38], "mean_tensile_surface_stress_averaged_over_directions_N_per_m": 2.7, "outer_atoms_move_out_from_slab_middle_A": [{"B": -0.34}, {"Sc": -0.18}]}, "ground_state": {"method": "r²SCAN", "program": "dft", "energy_above_hull_meV_per_atom": 0, "magnetic_order": "none"}, "notes_on_the_results": {"notes": ["The cut breaks 19.6 Sc–Rh (2.86 to 2.93 Å), 14.7 Rh–Rh (2.70 to 3.00 Å), 9.8 Sc–Ti (3.43 Å), 9.8 Ti–Rh (2.63 Å), 7.4 Sc–B (2.66 to 2.80 Å) and 4.9 Rh–B (2.24 Å) bonds per nm², for the two new faces together.", "Another cut of this face gives 2.53 J/m²."]}, "run_times": {"this_property": ["The learned potential PET-OMat, first guess at the structure, which DFT may not use (20 atoms): 13 s on 4 vCPUs (AMD EPYC).", "The learned potential PET-OMat, screening and relaxations of candidate slabs, 3 runs (at most 112 atoms): from 97 s (1 face) to 3.6 min (10 faces) on 16 vCPUs (AMD EPYC), summing to 7.4 min.", "r²SCAN relaxation in a fixed cell, 6 runs (cell with vacuum): from 55 s (40 atoms, 36 k-points, 6 steps) to 7.7 min (100 atoms, 12 k-points, 6 steps) on 16 vCPUs, summing to 18 min.", "r²SCAN single point, 9 runs: from 22 s (20 atoms, 900 k-points) to 6.0 min (100 atoms, 30 k-points, cell with vacuum) on 16 vCPUs (AMD EPYC), summing to 19 min.", "Together these used 12 vCPU-hours.", "These runs were for 6 cuts of its faces together."]}}